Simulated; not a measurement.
{"formula": "RuI3Cl", "space_group": "Cmcm", "property": "electric field gradients and quadrupole couplings", "method": {"name": "r²SCAN+rVV10", "program": "dft", "known_error": "In our tests on 74 crystals, none a known magnet or with a U, 83 quadrupole couplings lay typically 10% from the measured ones, but small ones can be far off, and in four salts with nearly degenerate d orbitals Fe's Mössbauer splittings were mostly 1.6 to 3 times too large."}, "notes": ["The gradients are for atoms at rest. Vzz is the tensor's principal value of largest size. A coupling is the size of eQVzz/h, for the isotope's tabulated quadrupole moment Q (Stone, IAEA, INDC(NDS)-0833, 2021). A site's number counts its element's sites in the structure's order.", "Spin–orbit coupling is left out, which can move the gradients at and beside I. In our tests it moved some heavy elements' by next to nothing, and Bi's in Bi₂Se₃ by over half.", "The gradients are those of the magnetic state, whose order, uneven filling of the orbitals or slight distortion can give a site a gradient or an asymmetry that the structure's symmetry forbids. Where it makes a site's atoms differ, the largest is given. An NQR line leaves out the hyperfine field of that order, which would split it.", "The remaining notes are on the crystal's structure and ground state.", "Without a U, the gap in r²SCAN+rVV10 of a compound with moments on an open d shell can be several times too narrow.", "The magnetic orders were compared without spin–orbit coupling, which is strong on Ru, and can change which is lowest.", "r²SCAN+rVV10 can choose the wrong magnetic order, or give one to a crystal that really has none."], "caution": "The crystal's structure or ground state is in some doubt; see the notes after the results.", "values": {"sites": {"Ru": {"Vzz_1e21_V_per_m2": 7.19, "asymmetry": 0.31, "isotope": "101Ru", "quadrupole_coupling_size_MHz": 79.9, "highest_NQR_line_MHz": 23.6}, "I1": {"Vzz_1e21_V_per_m2": 35.1, "asymmetry": 0.36, "isotope": "127I", "quadrupole_coupling_size_MHz": 584, "highest_NQR_line_MHz": 171}, "I2": {"Vzz_1e21_V_per_m2": -52.5, "asymmetry": 0.23, "isotope": "127I", "quadrupole_coupling_size_MHz": 873, "highest_NQR_line_MHz": 259}, "Cl": {"Vzz_1e21_V_per_m2": 16.7, "asymmetry": 0.0, "Vzz_axis": "along b (towards a neighbouring Ru)", "isotope": "35Cl", "quadrupole_coupling_size_MHz": 33.1, "highest_NQR_line_MHz": 16.5}}}, "structure": {"cell": {"a": 9.416, "b": 8.374, "c": 7.921}, "sites": [["Ru", "4c", 0, 0.0111, 0.25], ["I", "4c", 0, 0.3189, 0.25], ["I", "8e", 0.195, 0, 0], ["Cl", "4c", 0, 0.7307, 0.25]], "relaxed_in": "r²SCAN+rVV10", "starting_structure": "a calculated one from the Alexandria database"}, "ground_state": {"method": "r²SCAN+rVV10", "program": "dft", "energy_above_hull_meV_per_atom": 28, "magnetic_order": "antiferromagnetic"}, "notes_on_the_results": {"notes": ["By Löwdin's projections, Cl's p orbital along the axis of Vzz holds 1.64 electrons, and the two across it 1.91 each on average. These counts move charge from anions to cations, so they compare only between sites with like neighbours, and to about 0.03 electron. In our tests such counts followed large changes of a gradient, but not always those of about 10%.", "The remaining notes are on the crystal's structure and ground state.", "The ground state's band edges weren't searched for again with spin–orbit coupling, so its gap with that may be too wide."]}, "run_times": {"this_property": ["r²SCAN+rVV10 single point with electric field gradients (20 atoms, 64 k-points, spin-polarised): 58 s on 16 vCPUs (Intel Xeon).", "r²SCAN+rVV10 single point (20 atoms, 64 k-points, spin-polarised): 71 s on 16 vCPUs (Intel Xeon).", "Together these used 34 vCPU-minutes."]}}